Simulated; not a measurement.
{"formula": "Sc3PdPt2In3", "space_group": "P-62m", "property": "surface energy and work function", "of": {"face": "(1 1 -2 0)", "terminations": ["Sc, with PdPt2 at 0.74 Å beneath it as cut", "2 Sc, with In at 0.53 Å beneath it as cut"]}, "method": {"name": "r²SCAN on a slab", "program": "dft", "known_error": "In our r²SCAN tests, work functions were 0.2 eV too low on average and up to 0.7 (37 faces of 16 crystals), and five elements' mean surface energies within 21% of measurement; compounds' are untested."}, "notes": ["The surface stress is rough: in our test on one face of a metal, it went from 0.8 to 1.9 N/m with the mesh and the thickness.", "The slab's two sides differ, so its energy and stress are their means, and any pair of numbers is in the order of the terminations.", "The slab is bare and stoichiometric. A learned potential (PET-OMat) chose its cut and starting positions, from which r²SCAN relaxed it, with its middle held. A reconstruction may have been missed, and no other thickness was tried.", "The values leave out spin–orbit coupling."], "values": {"mean_surface_energy_J_per_m2": 1.49, "work_function_eV": [3.9, 3.81], "mean_tensile_surface_stress_averaged_over_directions_N_per_m": -0.1, "outer_atoms_move_out_from_slab_middle_A": [{"Sc": -0.28}, {"Sc": -0.34}]}, "structure": {"cell": {"a": 7.616, "c": 3.453}, "sites": [["Sc", "3f", 0.403, 0, 0], ["Pd", "1a", 0, 0, 0], ["Pt", "2d", "1/3", "2/3", 0.5], ["In", "3g", 0.7285, 0, 0.5]], "relaxed_in": "r²SCAN", "starting_structure": "a calculated one from the Open Quantum Materials Database", "slab": {"atoms": 27, "thickness_A": 11.4, "surface_cell": {"a": 3.45, "b": 13.19, "gamma": 90.0}}}, "ground_state": {"method": "r²SCAN", "program": "dft", "energy_above_hull_meV_per_atom": 0, "magnetic_order": "none"}, "notes_on_the_results": {"notes": ["The cut breaks 17.6 Sc–In (3.21 Å), 8.8 Sc–Pt (2.89 Å), 6.6 Sc–Pd (3.07 Å), 4.4 Pd–In (2.69 Å) and 4.4 Pt–In (2.80 Å) bonds per nm², for the two new faces together.", "Another cut of this face gives 1.5 J/m², as the mean of its two sides."]}, "run_times": {"this_property": ["The learned potential PET-OMat, first guess at the structure, which DFT may not use (9 atoms): 11 s on 4 vCPUs (AMD EPYC).", "The learned potential PET-OMat, screening and relaxations of candidate slabs, 3 runs (at most 112 atoms): from 48 s (1 face) to 5.1 min (10 faces) on 16 vCPUs (AMD EPYC), summing to 7.0 min.", "r²SCAN relaxation in a fixed cell, 6 runs (cell with vacuum): from 48 s (18 atoms, 55 k-points, 5 steps) to 6.8 min (90 atoms, 15 k-points, 5 steps) on 16 vCPUs (Intel Xeon), summing to 16 min.", "r²SCAN single point, 8 runs: from 84 s (27 atoms, 80 k-points, cell with vacuum) to 4.2 min (90 atoms, 28 k-points, cell with vacuum) on 16 vCPUs, summing to 21 min.", "r²SCAN single point, 3 runs (9 atoms): from 2.1 min (1,280 k-points) to 2.4 min (1,274 k-points) on 4 vCPUs (Intel Xeon), summing to 6.7 min.", "Together these used 12 vCPU-hours.", "These runs were for 6 cuts of its faces together."]}}